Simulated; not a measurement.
{"formula": "RuPd3Pt12", "space_group": "P4/mmm", "property": "electric field gradients and quadrupole couplings", "method": {"name": "r²SCAN", "program": "our DFT code", "known_error": "In our tests on 74 crystals, none a known magnet or with a U, 83 quadrupole couplings lay typically 10% from the measured ones, but small ones can be far off, and in four salts with nearly degenerate d orbitals Fe's Mössbauer splittings were mostly 1.6 to 3 times too large."}, "notes": ["The gradients are for atoms at rest. Vzz is the tensor's principal value of largest size. A coupling is the size of eQVzz/h, for the isotope's tabulated quadrupole moment Q (Stone, IAEA, INDC(NDS)-0833, 2021). A site's number counts its element's sites in the structure's order. The gradients are calculated with harder PAW data than usual, which can change the gradients at elements other than Pt by about a tenth.", "Spin–orbit coupling is left out, which can move the gradients at and beside Pt. In our tests it moved some heavy elements' by next to nothing, and Bi's in Bi₂Se₃ by over half.", "The gradients are those of the magnetic state, whose order, uneven filling of the orbitals or slight distortion can give a site a gradient or an asymmetry that the structure's symmetry forbids. Where it makes a site's atoms differ, the largest is given. An NQR line leaves out the hyperfine field of that order, which would split it.", "The remaining notes are on the crystal's structure and ground state.", "The magnetic orders were compared without spin–orbit coupling, which is strong on Ru, and can change which is lowest.", "r²SCAN can give a metal moments that are too large, or that the real one lacks, and can choose the wrong order."], "caution": "Some of these results are doubtful; see the notes after them.", "structure": {"cell": {"a": 3.925, "c": 15.714}, "sites": [["Ru", "1a", 0, 0, 0], ["Pd", "1b", 0, 0, 0.5], ["Pd", "2g", 0, 0, 0.2488], ["Pt", "1c", 0.5, 0.5, 0], ["Pt", "1d", 0.5, 0.5, 0.5], ["Pt", "2h", 0.5, 0.5, 0.2495], ["Pt", "4i", 0, 0.5, 0.1226], ["Pt", "4i", 0, 0.5, 0.3749]], "relaxed_in": "r²SCAN", "starting_structure": "a calculated one from the Alexandria database"}, "values": {"sites": {"Ru": {"Vzz_1e21_V_per_m2": 2.02, "asymmetry": 0.0, "isotope": "101Ru", "quadrupole_coupling_size_MHz": 22.4, "highest_NQR_line_MHz": 6.73}, "Pd1": {"Vzz_1e21_V_per_m2": null}, "Pd2": {"Vzz_1e21_V_per_m2": -0.45, "asymmetry": 0.0, "isotope": "105Pd", "quadrupole_coupling_size_MHz": 7.2, "highest_NQR_line_MHz": 2.16}}}, "ground_state": {"method": "r²SCAN", "program": "our DFT code", "energy_above_hull_meV_per_atom": 9, "magnetic_order": "ferromagnetic"}, "notes_on_the_results": {"notes": ["In 10²¹ V/m², Vzz comes out as +0.2 (asymmetry 0.00) at Pd1. That isn't given as a value, since it changes much with the k-points.", "At Pt1, a coarser mesh of k-points changes the gradient by 18%.", "At Pt2, a coarser mesh of k-points changes the gradient by 9%.", "At Pt5, a coarser mesh of k-points changes the gradient by 19%.", "By Löwdin's projections, Pt1's d orbitals hold 8.90 electrons, and dxy + dx²−y² − (dxz + dyz)/2 − dz² is 0.00, with z along the axis of Vzz; Pt2's d orbitals hold 8.94 electrons, and dxy + dx²−y² − (dxz + dyz)/2 − dz² is +0.07, with z along the axis of Vzz; Pt4's d orbitals hold 8.92 electrons, and dxy + dx²−y² − (dxz + dyz)/2 − dz² is +0.01, with z along the axis of Vzz. These counts move charge from anions to cations, so they compare only between sites with like neighbours, and to about 0.03 electron. A positive imbalance makes Vzz more positive, but uneven p orbitals, which aren't counted, often outweigh it.", "The gradient at Pd2, Pt1, Pt2, Pt3, Pt4 and Pt5 is what is left of large parts that cancel. In our repeats of gradients over 0.3 × 10²¹ V/m² that passed our other checks, our DFT code's and VASP's sizes differed by over a quarter at 3 of 36 sites of Pd and 12 of 55 of Pt.", "At Ru and Pd2, a coarser mesh of k-points may change the gradient by up to a quarter, or by 0.04 × 10²¹ V/m² where it is small."]}, "run_times": {"this_property": ["Our DFT code, r²SCAN single point with electric field gradients, 2 runs (16 atoms, spin-polarised, 800 eV cutoff): 96 s (392 k-points) and 2.3 min (768 k-points) on 16 vCPUs (AMD EPYC).", "Our DFT code, r²SCAN single point (16 atoms, 1,152 k-points, spin-polarised): 80 s on 16 vCPUs (AMD EPYC).", "Together these used 84 vCPU-minutes."]}}